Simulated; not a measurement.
{"formula": "CuNbN2", "space_group": "R-3m", "property": "lattice thermal conductivity", "of": {"temperature_K": 300}, "method": {"name": "harmonic phonons by finite displacements in r²SCAN", "program": "Our DFT code for the forces and phonopy 4.13 for the interpolation, with our own scripts for the force constants and sums", "known_error": "In our tests of r²SCAN, 11 of 136 crystals with a measured structure had an imaginary mode, and in 7 crystals whose lowest mode was at 20i to 73i cm⁻¹, VASP's lay within 9 cm⁻¹ of it."}, "notes": ["Wavevectors q are in the reciprocal axes of the conventional cell."], "caution": "The crystal's structure or ground state is in some doubt; see the notes after the results.", "values": {"conductivity_W_per_m_K": null}, "structure": {"cell": {"a": 3.145, "c": 17.35}, "sites": [["Cu", "3a", 0, 0, 0], ["Nb", "3b", 0, 0, 0.5], ["N", "6c", 0, 0, 0.1058]], "relaxed_in": "r²SCAN", "starting_structure": "a calculated one from the Materials Cloud three-dimensional crystals database, as copied in the data set Massive Atomic Diversity"}, "ground_state": {"method": "r²SCAN", "program": "our DFT code", "energy_above_hull_meV_per_atom": 137, "magnetic_order": "none"}, "notes_on_the_results": {"notes": ["No conductivity was calculated, since the Boltzmann equation needs every phonon to be real.", "There are imaginary modes at 6 of the 8 wavevectors that were calculated. The lowest calculated mode is 136i cm⁻¹ at q = (0, 1/2, 1). It has 95% of its kinetic energy on Nb, and moves the atoms mostly along c. Nb moves furthest. So the crystal would distort at 0 K, unless zero-point motion prevents it. Heat can make such a structure stable, which harmonic phonons can't show.", "The remaining notes are on the crystal's structure and ground state.", "In r²SCAN, a gap as narrow as this crystal's is often half the real one, or less."]}, "run_times": {"this_property": ["Our DFT code, r²SCAN single point, 7 runs (4 atoms, 1,600 k-points): 10 to 28 s each on 4 vCPUs (AMD EPYC), summing to 2.8 min.", "Our DFT code, r²SCAN single point, 27 runs: from 13 s (8 atoms, 800 k-points) to 49 s (16 atoms, 400 k-points) on 16 vCPUs (AMD EPYC), summing to 14 min.", "Our DFT code, r²SCAN DFPT permittivity and Born charges with their ground state (4 atoms, 864 k-points, 4,000-point k-mesh for the density and further k-points of its own for the field's response): 24 s on 16 vCPUs (AMD EPYC).", "phonopy, phonon spectrum and thermal properties from given force constants (4 atoms): 3 s on 4 vCPUs (Intel Xeon).", "phonopy, phonon density of states from given force constants (4 atoms): 2 s on 4 vCPUs (Intel Xeon).", "Together these used 3.9 vCPU-hours."]}}